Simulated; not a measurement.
{"title": "SF₆ breaking its S–F bond, on bare AlN(10-10)", "sort": "an etchant's dissociation", "process": "chemical etching, by neutral molecules or atoms in a vacuum, with no ions, light or solvent", "equation": "the surface + SF₆(g) → 3 F (each on 1 Al) + SF₃ (on 1 N)", "notation": "A star marks an atom that is bound to the rest of the solid, a dot a dangling bond, and (g) one molecule or atom in the gas.", "surface": "bare AlN(10-10).", "molecules": ["SF₆, sulfur hexafluoride"], "series": [{"series": "A molecule breaks one of its bonds on a bare surface (the surface: bare AlN(10-10))", "what_changes": "the etchant", "here": "SF₆"}, {"series": "A molecule breaks one of its bonds on a bare surface (the etchant: SF₆)", "what_changes": "the surface and its site", "here": "bare AlN(10-10)"}], "method": {"slab": "The slab was cut from the bulk crystal, with 4 bilayers and a bare, relaxed back. The lowest 2 are held. For this record DFT relaxed all but the 48 held atoms of the slab's 96 (Al₄₈N₄₈), in a periodic cell of 10.56 by 9.95 Å at 118° (0.93 nm²) that is 27.5 Å high. The cell's sides and the held atoms' places were set beforehand, with our DFT code, another plane-wave PAW code.", "dft": "Plane-wave PAW DFT in VASP 6.6.1, with a cutoff of 500 eV, the Γ point alone, Gaussian smearing of 0.01 eV and a dipole correction. Each gas is one molecule in a box, at the same cutoff. The PAW datasets are VASP's Al, F_GW_new, N_GW_new and S_h, whose projectors are applied in real space on slabs. Structures were converged on r²SCAN+rVV10's own forces, to 0.03 eV/Å unless a doubt says otherwise, by our optimiser, in which a learned potential only chooses the next point. Each energy is then a single point from a fresh start, with its total moment held at a whole number. Where a closed shell on a slab had orbitals that polarise easily, or a narrow gap, a start with opposed moments was tried too, and a triplet if that won, if the gap was narrow or, in r²SCAN+rVV10, if one atom had filled and empty levels close together. A molecule with a small gap was tried at other total moments. Other methods began from r²SCAN+rVV10's moments, and on a slab kept an open shell's total. The lowest state is given, and that search can miss a lower one. The values in HSE06-D3(BJ), rev-vdW-DF2 and RPBE are such single points on r²SCAN+rVV10's structures, and not those methods' own minima or saddles. RPBE has no dispersion term, so can put a state that dispersion binds, as it does a large adsorbed molecule, far too high. Short launches in RPBE start each run, seed its spins, and print the charges of r²SCAN+rVV10's orbitals, which they then hold still. Their energies and forces, of which VASP can warn, aren't used. HSE06's exact exchange is on VASP's coarser grid (PRECFOCK = Fast), which by an estimate puts about 1% of such cases off by 0.02 to 0.05 eV, or over 10% of a small value.", "search": "Paths were searched with the potential PET-MAD (PET-MAD-S 1.6, learned from r²SCAN without spin), with D3(BJ) added. From 3 choices of reacting atoms it relaxed 94 poses with the bonds half made, tried to climb from 1 of them to saddles, and drove the bonds from 10 other starts, and found 4 paths, repeats included. 4 of the lowest paths were then tried in DFT. The record gives one that runs downhill from the gas if there is one, and otherwise the lowest, preferring those without side reactions. Each saddle has a negative curvature in DFT, and was followed down on both sides. A lower path, or another reaction altogether, may exist. Any barrier between the gas and the path's start wasn't searched for in DFT. Beside those counts, a second search from 20 new starts, with another learned potential, offered DFT two further paths. The path that is given came from it. The lowest product was sought from poses of the whole gas, and then by 364 relaxations in another learned potential, with the fragments set down at random sites or as in like cases' products. DFT relaxed 4 of the forms that those searches gave. The times that are listed leave out those searches' runs on the potentials.", "zero_point_terms": "They are harmonic, from the vibrations of 15 atoms at and around the reacting bonds, with all the others held. DFT's are from central differences of 0.03 Å, which soften the turning of an X–H, so that a free H₂'s or HF's reads up to about 200i cm⁻¹. "}, "known_errors": ["This sort of step hasn't been checked against measurements. Where 17 saddles from the same search were set against experiments, mostly for small molecules on silicon and metals, r²SCAN+rVV10's energy from the gas was off by 0.38 eV on average (70% of their mean size), and too low in 16. These checks, and any counts of repeated searches, are from calculations in our DFT code, another code. The quickest 26 of 28 steps that were searched afresh in both codes had the same sort of outcome, though in one a search found only a part of the path. Their r²SCAN+rVV10 barriers and other energies differed by a mean 0.018 eV (under 2%), and by at most 0.05 eV but for two reaction energies (0.13 and 0.28 eV), whose searches probably found different products. The other 2 weren't compared.", "In a random 44 steps with a whole barrier, a harder search from another seed moved that by a mean 0.04 eV (3%), and lowered no highest saddle by over 0.05 eV, but in two it found only a barrier 0.3 or 0.5 eV (5 or 48%) higher. Of eight with a partial or stray path, it lowered one by 1.05 eV (75% of those barriers' mean). Of 11 with no barrier, it gave a saddle in one. ", "Energies are electronic ones, extrapolated to no smearing, with no zero-point, thermal or entropy terms and no spin–orbit coupling. They hold for this slab and coverage, and the slab's size wasn't varied for this case.", "The usual search tries only some starts, at nearby pairs of sites, so for a dissociation it can miss a much easier route, such as an attack from another side or by a farther atom."], "doubts": ["Some of these results are doubtful; see the notes after them."], "reacting_bonds": {"mechanism_searched": "One S–F bond parts. The halves were drawn towards open atoms of the surface, but are free to end anywhere, or to part further.", "site_and_mechanism": "with F drawn to Al and S to N", "bonds_to_break": ["F98–S97"], "pairs_that_the_search_drew_together": ["Al85–F98", "N93–S97"]}, "outcome": "One saddle was found on the path. The lowest product found in which four of the gas's bonds have parted is 4 F (each on 1 Al) + SF₂ (on 1 N), which leaves two unpaired electrons on the surface's anions. A separate search gave no usable product with just one of the gas's bonds parted. ", "values": [{"quantity": "barrier", "definition": "The energy of the saddle less that of the path's start.", "eV": {"r²SCAN+rVV10": 0.14, "HSE06-D3(BJ)": 0.48, "rev-vdW-DF2": -0.05, "RPBE": 0.11}, "agreement": "The slab's 3 methods with dispersion disagree on the sign, and span 0.53 eV, or 379% of r²SCAN+rVV10's value.", "zero_point_term_to_add_eV": {"r²SCAN+rVV10": -0.1}}, {"quantity": "saddle's energy from the gas", "definition": "The energy of the saddle less that of the reactants apart. It's negative where the saddle lies below the gas's level.", "eV": {"r²SCAN+rVV10": -0.28, "HSE06-D3(BJ)": 0.11, "rev-vdW-DF2": -0.36, "RPBE": 0.33}, "agreement": "The slab's 3 methods with dispersion disagree on the sign, and span 0.47 eV, or 168% of r²SCAN+rVV10's value. RPBE, without dispersion, has the opposite sign to r²SCAN+rVV10.", "zero_point_term_to_add_eV": {"r²SCAN+rVV10": -0.09}}, {"quantity": "reverse barrier", "definition": "The energy of the saddle less that of the path's end.", "eV": {"r²SCAN+rVV10": 5.64, "HSE06-D3(BJ)": 5.56, "rev-vdW-DF2": 5.25, "RPBE": 5.16}, "agreement": "The slab's 3 methods with dispersion span 0.39 eV, or 7% of r²SCAN+rVV10's value.", "zero_point_term_to_add_eV": {"r²SCAN+rVV10": 0.02}}, {"quantity": "largest rise", "definition": "Each method's own largest rise from one state to a later one, between the reactants and the products, among the states that it calculated. In r²SCAN+rVV10 it's from the path's start to the saddle.", "eV": {"r²SCAN+rVV10": 0.14, "HSE06-D3(BJ)": 0.48, "rev-vdW-DF2": 0.0, "RPBE": 0.33}, "agreement": "The slab's 3 methods with dispersion span 0.48 eV, or 343% of r²SCAN+rVV10's value.", "zero_point_term_to_add_eV": {"r²SCAN+rVV10": -0.1}}, {"quantity": "adsorption energy", "definition": "The energy of the path's start less that of the reactants apart. It's negative where the gas binds, before it reacts. Only places near the reacting sites were searched.", "eV": {"r²SCAN+rVV10": -0.42, "HSE06-D3(BJ)": -0.37, "rev-vdW-DF2": -0.31, "RPBE": 0.22}, "agreement": "The slab's 3 methods with dispersion agree on the sign, and span 0.11 eV, or 26% of r²SCAN+rVV10's value. RPBE, without dispersion, has the opposite sign to r²SCAN+rVV10.", "zero_point_term_to_add_eV": {"r²SCAN+rVV10": 0.0}}, {"quantity": "reaction energy", "definition": "The energy of the path's end less that of the reactants apart. It's negative where the step releases energy. The product is the minimum in which this path ends, and may not be the lowest.", "eV": {"r²SCAN+rVV10": -5.92, "HSE06-D3(BJ)": -5.46, "rev-vdW-DF2": -5.61, "RPBE": -4.82}, "agreement": "The slab's 3 methods with dispersion agree on the sign, and span 0.46 eV, or 8% of r²SCAN+rVV10's value. RPBE, without dispersion, has the same sign as r²SCAN+rVV10.", "zero_point_term_to_add_eV": {"r²SCAN+rVV10": -0.12}}, {"quantity": "reaction energy to the lowest product found", "definition": "The energy of a further splitting, to the lowest product of a separate search over sites and conformers, which a learned potential proposed and DFT relaxed. No path to that product was calculated. This case's series take this value. In it S97 is bonded to N93, F103, F100 and Al78; F98 is bonded to Al90; F99 is bonded to Al88; F101 is bonded to Al86; F102 is bonded to Al87. The lowest product also has Al87–N94 formed, and Al87–N93 parted, which its energy includes.", "eV": {"r²SCAN+rVV10": -8.6, "HSE06-D3(BJ)": -8.18, "rev-vdW-DF2": -8.04, "RPBE": -7.34}, "agreement": "The slab's 3 methods with dispersion agree on the sign, and span 0.56 eV, or 7% of r²SCAN+rVV10's value. RPBE, without dispersion, has the same sign as r²SCAN+rVV10."}], "rate_constants": {"about": "log₁₀ of rates in s⁻¹ over one saddle at one site, by harmonic transition-state theory. Each takes its method's energies, and r²SCAN+rVV10's quantum vibrations of the atoms that the zero-point terms cover, with those under 50 cm⁻¹ raised to that. The spread is that of the methods with dispersion. It isn't the whole error, since tunnelling, other paths, anharmonic motion and the other atoms' entropy are left out. None is given where a barrier is too low for the theory, or from a molecule that the method binds by under 3kT. They haven't been checked against measurements, and aren't rates of growth or etching.", "tables": [{"of": "From the gas over the saddle. It's for a free site and an ideal gas at 1 Torr, and holds while adsorbed molecules mostly desorb again. None is given where they would mostly fill the site.", "rates": [{"celsius": 25, "log10_per_second": {"r²SCAN+rVV10": null, "HSE06-D3(BJ)": 1.5, "rev-vdW-DF2": null, "RPBE": -2.3}}, {"celsius": 250, "log10_per_second": {"r²SCAN+rVV10": null, "HSE06-D3(BJ)": 2.3, "rev-vdW-DF2": null, "RPBE": 0.1}}, {"celsius": 600, "log10_per_second": {"r²SCAN+rVV10": null, "HSE06-D3(BJ)": 3.0, "rev-vdW-DF2": null, "RPBE": 1.7}}]}, {"of": "From the path's start over the saddle. The molecule can desorb instead, so this doesn't rank gases by how readily they react.", "rates": [{"celsius": 25, "log10_per_second": {"r²SCAN+rVV10": null, "HSE06-D3(BJ)": 6.4, "rev-vdW-DF2": null, "RPBE": null}}, {"celsius": 250, "log10_per_second": {"r²SCAN+rVV10": null, "HSE06-D3(BJ)": 9.5, "rev-vdW-DF2": null, "RPBE": null}}, {"celsius": 600, "log10_per_second": {"r²SCAN+rVV10": null, "HSE06-D3(BJ)": 11.2, "rev-vdW-DF2": null, "RPBE": null}}]}, {"of": "Backwards from the path's end over the saddle.", "rates": [{"celsius": 25, "log10_per_second": {"r²SCAN+rVV10": -83.3, "HSE06-D3(BJ)": -82.0, "rev-vdW-DF2": -76.7, "RPBE": -75.0}, "spread_in_decades": 6.6}, {"celsius": 250, "log10_per_second": {"r²SCAN+rVV10": -42.1, "HSE06-D3(BJ)": -41.4, "rev-vdW-DF2": -38.4, "RPBE": -37.4}, "spread_in_decades": 3.7}, {"celsius": 600, "log10_per_second": {"r²SCAN+rVV10": -20.3, "HSE06-D3(BJ)": -19.8, "rev-vdW-DF2": -18.0, "RPBE": -17.5}, "spread_in_decades": 2.3}]}]}, "notes": ["HSE06-D3(BJ)'s values, and any that build on them, are less sure for the saddle, where r²SCAN+rVV10's gap is under 0.3 eV, since exact exchange on so few k-points can open a false gap."], "states": {"about": "All of these are r²SCAN+rVV10's, unless a key names another method. An atom's number is its place in the cell, and a bonded neighbour is any atom within about 1.3 times the sum of the covalent radii, which at a saddle can be a mere contact. Energies count from the surface before the step, with any arriving gas far away. An imaginary wavenumber is from DFT's curvature along a direction that the optimiser's model gave, so its size is roughly a lower limit. An atom's moment is that within its Voronoi cell. A slab's gap and edges are those of the whole thin slab at its k-points, surface states and underside included, so they aren't the material's own. Where a molecule has no bound empty level, its LUMO is a state of its box. The dipole is the whole cell's, and is positive where its positive end is on top. Bader's charges are from VASP's smooth valence density, in basins that critic2 found, and in tests lay up to 0.23 e from those of our DFT code (about 6% of Si's, and 10% of H's). ", "in_order": [{"state": "the surface before the step", "is": "a minimum", "bonded_neighbours_Å": {"Al85": "N91 1.76, N79 1.83, N81 1.83", "N93": "Al87 1.76, Al78 1.83, Al76 1.83"}, "bader_charges_e": {"Al85": 2.33, "N93": -2.32}, "gap_eV": {"r²SCAN+rVV10": 3.12, "HSE06-D3(BJ)": 3.89}, "band_edges_from_the_vacuum_eV": {"r²SCAN+rVV10": {"highest_filled": -5.84, "lowest_empty": -2.73}, "HSE06-D3(BJ)": {"highest_filled": -6.34, "lowest_empty": -2.45}}, "dipole_e_Å": -0.01}, {"state": "the arriving gas", "is": "a molecule of SF₆", "lengths_Å": {"F98–S97": 1.57}, "bonded_neighbours_Å": {"S97": "F100 1.57, F101 1.57, F102 1.57, F103 1.57, F99 1.57, F98 1.57", "F98": "S97 1.57"}, "bader_charges_e": {"S97": 3.95, "F98": -0.66}, "homo_lumo_gap_eV": {"r²SCAN+rVV10": 8.13, "HSE06-D3(BJ)": 9.95}}, {"state": "the path's start", "is": "a minimum", "energy_eV": -0.42, "lengths_Å": {"F98–S97": 1.58, "Al85–F98": 3.01, "N93–S97": 4.19}, "bonded_neighbours_Å": {"Al85": "N91 1.76, N81 1.83, N79 1.83", "N93": "Al87 1.77, Al76 1.82, Al78 1.82", "S97": "F101 1.56, F99 1.56, F100 1.56, F103 1.56, F98 1.58, F102 1.65", "F98": "S97 1.58"}, "bader_charges_e": {"Al85": 2.34, "N93": -2.33, "S97": 3.92, "F98": -0.67, "sum over the atoms from the gas": -0.07}, "gap_eV": {"r²SCAN+rVV10": 1.82, "HSE06-D3(BJ)": 2.87}, "dipole_e_Å": 0.35, "other_bonds_since_the_reactants": "Al87–F102 formed"}, {"state": "the saddle", "is": "a saddle", "energy_eV": -0.28, "lengths_Å": {"F98–S97": 1.72, "Al85–F98": 2.09, "N93–S97": 4.27}, "imaginary_wavenumber_per_cm": 531, "bonded_neighbours_Å": {"Al85": "N91 1.78, N81 1.84, N79 1.85, F98 2.09", "N93": "Al87 1.78, Al76 1.82, Al78 1.82", "S97": "F103 1.56, F99 1.56, F101 1.56, F100 1.58, F98 1.72, F102 1.73", "F98": "S97 1.72, Al85 2.09"}, "bader_charges_e": {"Al85": 2.4, "N93": -2.3, "S97": 3.55, "F98": -0.66, "sum over the atoms from the gas": -0.31}, "moments_muB": {"cell": 0.0}, "gap_eV": {"r²SCAN+rVV10": 0.28, "HSE06-D3(BJ)": 0.87}, "dipole_e_Å": 0.38, "other_bonds_since_the_reactants": "Al87–F102 formed"}, {"state": "the path's end", "is": "a minimum", "energy_eV": -5.92, "lengths_Å": {"F98–S97": 2.4, "Al85–F98": 1.69, "N93–S97": 5.41}, "bonded_neighbours_Å": {"Al85": "F98 1.69, N91 1.86, N81 1.87, N79 1.87", "N93": "Al76 1.85, Al78 1.87, Al87 1.89", "S97": "F99 1.56, F103 1.57, F100 1.63, N92 2.11", "F98": "Al85 1.69"}, "bader_charges_e": {"Al85": 2.44, "N93": -1.7, "S97": 2.37, "F98": -0.83, "sum over the atoms from the gas": -2.12}, "moments_muB": {"cell": 2.0, "N93": 0.85, "N91": 0.84}, "gap_eV": {"r²SCAN+rVV10": 1.02, "HSE06-D3(BJ)": 2.02}, "dipole_e_Å": -0.74, "other_bonds_since_the_reactants": "Al86–F101, Al87–F102 and N92–S97 formed, and S97–F101 and S97–F102 parted"}]}, "structures": {"about": "Positions in Å of the reacting groups and the atoms that hold them, with the vacuum along +z. The minima and saddles are r²SCAN+rVV10's. The slab is periodic in its plane, so two bonded atoms may be printed a cell apart.", "the path's start": "Al76 -1.94 10.22 14.08; Al78 0.80 11.68 14.09; N79 -3.23 6.05 14.01; N81 -0.48 7.52 14.02; Al85 -2.20 7.44 14.63; Al86 0.13 3.05 14.63; Al87 0.53 8.89 14.70; N91 -3.03 8.98 14.85; N92 -0.69 4.59 14.86; N93 -0.30 10.45 14.85; S97 0.44 7.92 18.11; F98 -0.86 7.49 17.33; F99 -0.20 7.53 19.47; F100 -0.12 9.37 18.22; F101 1.03 6.49 17.92; F102 1.13 8.35 16.67; F103 1.76 8.38 18.81", "the saddle": "Al76 -1.93 10.23 14.07; Al78 0.80 11.68 14.08; N79 -3.22 6.05 14.03; N81 -0.49 7.51 14.00; Al85 -2.17 7.42 14.72; Al86 0.13 3.04 14.62; Al87 0.53 8.87 14.74; N91 -3.03 8.97 14.81; N92 -0.68 4.59 14.85; N93 -0.30 10.44 14.84; S97 -0.32 7.43 17.86; F98 -1.62 7.30 16.73; F99 -1.22 6.72 18.93; F100 -0.90 8.84 18.26; F101 0.24 6.06 17.34; F102 0.63 8.23 16.66; F103 0.87 7.59 18.86", "the path's end": "Al76 -1.96 10.28 13.97; Al78 0.87 11.73 14.04; N79 -3.22 6.03 14.00; N81 -0.52 7.50 14.03; Al85 -2.17 7.31 14.88; Al86 0.18 2.90 14.91; Al87 0.61 8.71 14.93; N91 -3.03 8.93 14.62; N92 -0.63 4.58 14.96; N93 -0.25 10.37 14.65; S97 -0.34 5.44 16.87; F98 -2.21 6.91 16.52; F99 -1.49 4.48 17.34; F100 -0.21 5.98 18.40; F101 0.46 2.09 16.36; F102 0.75 8.46 16.57; F103 0.87 4.46 17.12"}, "notes_on_the_results": {"doubts": ["By the path's end, S97–F101 and S97–F102 parted too. The search didn't ask for that, and the energies include it.", "The total spin changes between the saddle and the path's end. The crossing between the spin states wasn't calculated, and may lie higher or slow the step.", "The lowest product is bonded to its own periodic image, in a chain along the surface. "]}, "run_times": ["search for the step's paths with the learned potential PET-MAD and D3(BJ) (103 atoms): 3,884 s on 16 vCPUs (AMD EPYC).", "starts for a second search with the learned potential PET-MAD and D3(BJ) (103 atoms): 411 s on 8 vCPUs (AMD EPYC).", "searches for saddles and their ends with a learned potential, and not DFT (103 atoms): 44 s on one shared H100.", "single points on a second search's paths with the learned potential PET-MAD and D3(BJ) (103 atoms): 48 s on 4 vCPUs (Intel Xeon).", "r²SCAN+rVV10 relaxation in VASP, with the learned potential PET-MAD choosing the steps, 9 runs (96 to 103 atoms): 141 to 6,077 s each on 32 vCPUs (AMD EPYC, Intel Xeon).", "r²SCAN+rVV10 single point in VASP, after a rough start in RPBE, 14 runs (96 to 103 atoms): 164 to 3,551 s each on 32 vCPUs (AMD EPYC, Intel Xeon).", "r²SCAN+rVV10 relaxation of a molecule in VASP, with the learned potential PET-MAD choosing the steps (7 atoms): 392 s on 8 vCPUs (AMD EPYC).", "r²SCAN+rVV10 single point of a molecule in VASP, after a rough start in RPBE (7 atoms): 112 s on 8 vCPUs (AMD EPYC).", "r²SCAN+rVV10 search for saddles and their ends in VASP, with the learned potential PET-MAD choosing the steps, 2 runs (103 atoms): 26,788 to 70,161 s each on 32 vCPUs (AMD EPYC).", "rev-vdW-DF2 single point in VASP, after a rough start in RPBE, 5 runs (96 to 103 atoms): 111 to 3,165 s each on 16 vCPUs (AMD EPYC, Intel Xeon).", "RPBE single point in VASP, after a rough start in RPBE, 5 runs (96 to 103 atoms): 99 to 1,381 s each on 16 vCPUs (AMD EPYC, Intel Xeon).", "HSE06-D3(BJ) single point in VASP, after a rough start in RPBE, 5 runs (96 to 103 atoms): 249 to 5,133 s each on 32 vCPUs (AMD EPYC).", "rev-vdW-DF2 single point of a molecule in VASP, after a rough start in RPBE (7 atoms): 43 s on 8 vCPUs (AMD EPYC).", "RPBE single point of a molecule in VASP, after a rough start in RPBE (7 atoms): 21 s on 8 vCPUs (AMD EPYC).", "HSE06-D3(BJ) single point of a molecule in VASP, after a rough start in RPBE (7 atoms): 34 s on 8 vCPUs (Intel Xeon).", "r²SCAN+rVV10 force constants by finite differences in VASP, 4 runs (96 to 103 atoms): 2,055 to 8,073 s each on 32 vCPUs (AMD EPYC, Intel Xeon).", "r²SCAN+rVV10 force constants by finite differences in VASP (7 atoms): 1,352 s on 8 vCPUs (Intel Xeon)."]}